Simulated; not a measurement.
{"formula": "Pt4Au5", "space_group": "I4/mmm", "property": "electric field gradients and quadrupole couplings", "method": {"name": "r²SCAN", "program": "dft", "known_error": "These runs use's own PAW data, which differ from the ground state's."}, "notes": ["The gradients are for atoms at rest. Vzz is the tensor's principal value of largest size. A coupling is the size of eQVzz/h, for the isotope's tabulated quadrupole moment Q (Stone, IAEA, INDC(NDS)-0833, 2021). A site's number counts its element's sites in the structure's order.", "Spin–orbit coupling is left out, which can move the gradients at and beside Pt and Au. In our tests it moved some heavy elements' by next to nothing, and Bi's in Bi₂Se₃ by over half.", "We haven't compared a gradient at Pt with measurement, so the known error doesn't cover it."], "caution": "Some of these results are doubtful; see the notes after them.", "structure": {"cell": {"a": 8.605, "c": 4.002}, "sites": [["Pt", "8i", 0.3394, 0, 0], ["Au", "2a", 0, 0, 0], ["Au", "8h", 0.3323, 0.3323, 0]], "relaxed_in": "r²SCAN", "starting_structure": "a calculated one from the Alexandria database"}, "values": {"sites": {"Pt": {"Vzz_1e21_V_per_m2": 1.18, "asymmetry": 0.55}, "Au1": {"Vzz_1e21_V_per_m2": 3.48, "asymmetry": 0.0, "Vzz_axis": "along c", "isotope": "197Au", "quadrupole_coupling_size_MHz": 46.0, "highest_NQR_line_MHz": 23.0}, "Au2": {"Vzz_1e21_V_per_m2": -2.81, "asymmetry": 0.51, "Vzz_axis": "at right angles to c", "isotope": "197Au", "quadrupole_coupling_size_MHz": 37.1, "highest_NQR_line_MHz": 19.4}}}, "ground_state": {"method": "r²SCAN", "program": "dft", "energy_above_hull_meV_per_atom": 41, "magnetic_order": "none"}, "notes_on_the_results": {"notes": ["By Löwdin's projections in the DFT code, Au1's d orbitals hold 9.74 electrons, and dxy + dx²−y² − (dxz + dyz)/2 − dz² is −0.01, with z along the axis of Vzz; Au2's d orbitals hold 9.71 electrons, and dxy + dx²−y² − (dxz + dyz)/2 − dz² is +0.02, with z along the axis of Vzz. These counts move charge from anions to cations, so they compare only between sites with like neighbours, and to about 0.03 electron. A positive imbalance makes Vzz more positive, but uneven p orbitals, which aren't counted, often outweigh it.", "The gradient at Pt is what is left of large parts that cancel.", "The gradient at Au1 and Au2 is less sure than the known error says. Those of linear gold(I) were 11 to 38% too small, and those of square-planar gold(III) up to 1.9 mm/s off, most of all where the measured one is near zero.", "At Pt, a coarser mesh of k-points may change the gradient by up to a quarter, or by 0.04 × 10²¹ V/m² where it is small."]}, "run_times": {"this_property": ["r²SCAN single point with electric field gradients (9 atoms, 2,880 k-points): 64 s on 4 vCPUs (Intel Xeon).", "r²SCAN single point with electric field gradients on a coarser k-mesh as a check (9 atoms, 1,296 k-points): 70 s on 4 vCPUs (Intel Xeon).", "r²SCAN single point (9 atoms, 648 k-points): 31 s on 4 vCPUs (Intel Xeon).", "Together these used 11 vCPU-minutes."]}}